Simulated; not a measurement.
{"formula": "ZnV3O(PO4)3", "space_group": "P2_1/m", "property": "magnetic ground state among collinear orders", "method": {"name": "r²SCAN+U (U = 1 eV on V)", "program": "dft", "known_error": "On oxides and halides with a U in our tests, it told rightly whether a magnet has a net moment or is an antiferromagnet in 158 of 184, missed measured ordered moments by 0.3 μB on average, and gave an order to 10 of 11 that really have none. Its competing phases and elements may have used any of our builds. Put on one zero, their energies agreed within 0.13 meV per atom in nine of ten, but about one magnetic run in fifty ended in another state."}, "notes": ["The moments are spins alone, and a site's is that within a sphere whose radius is about 0.4 of its atom's shortest bond.", "A label such as V1 counts that element's sites, in the structure's order.", "In our tests on oxides, the gap in r²SCAN with a U missed measured ones by 0.5 eV on average, and was about as often too wide as too narrow."], "caution": "Some of these results are doubtful; see the notes after them.", "values": {"magnetic_order": "ferrimagnetic", "kind_of_order_is_decided_in_this_method": false, "net_moment_μB_per_formula_unit": 2.0, "magnetisation_T": 0.1, "site_moments_μB": {"V1": 1.59, "V2": 1.47, "V3": -1.47, "O2": -0.06}, "list_of_orders": [{"order": "spins opposed in none of the V1–V1 pairs at 3.20 Å, all of the V2–V3 pairs at 3.54 Å, none of the V3–V3 pairs at 4.63 Å and none of the V1–V3 pairs at 5.01 Å", "energy_meV_per_magnetic_atom": -1.0}, {"order": "spins opposed in none of the V1–V1 pairs at 3.20 Å, all of the V2–V3 pairs at 3.54 Å, all of the V3–V3 pairs at 4.63 Å and all of the V1–V3 pairs at 5.01 Å", "energy_meV_per_magnetic_atom": -0.9}, {"order": "the ground state's order (spins opposed in none of the V1–V1 pairs at 3.20 Å, all of the V2–V3 pairs at 3.54 Å, none of the V3–V3 pairs at 4.63 Å and all of the V1–V3 pairs at 5.01 Å)", "energy_meV_per_magnetic_atom": -0.8}, {"order": "parallel spins", "energy_meV_per_magnetic_atom": 0}, {"order": "spins opposed in all of the V1–V1 pairs at 3.20 Å, all of the V2–V3 pairs at 3.54 Å, none of the V3–V3 pairs at 4.63 Å and half of the V1–V3 pairs at 5.01 Å", "energy_meV_per_magnetic_atom": 10.4}]}, "structure": {"cell": {"a": 7.55, "b": 6.409, "c": 9.812, "beta": 101.03}, "sites": [["Zn", "2e", 0.3768, 0.25, 0.8006], ["V", "2a", 0, 0, 0], ["V", "2e", 0.3501, 0.25, 0.2061], ["V", "2e", 0.7825, 0.25, 0.4227], ["P", "2e", 0.2188, 0.25, 0.5054], ["P", "2e", 0.6735, 0.25, 0.096], ["P", "2e", 0.7333, 0.25, 0.7571], ["O", "2e", 0.0277, 0.25, 0.4168], ["O", "2e", 0.1201, 0.25, 0.0985], ["O", "2e", 0.3493, 0.25, 0.4043], ["O", "2e", 0.4798, 0.25, 0.0104], ["O", "2e", 0.6257, 0.25, 0.2433], ["O", "2e", 0.7737, 0.25, 0.6117], ["O", "2e", 0.9147, 0.25, 0.8618], ["O", "4f", 0.2171, 0.5512, 0.9144], ["O", "4f", 0.2506, 0.0654, 0.6082], ["O", "4f", 0.3838, 0.5645, 0.2166]], "relaxed_in": "r²SCAN+U (U = 1 eV on V)", "starting_structure": "a calculated one from the Alexandria database"}, "ground_state": {"method": "r²SCAN+U", "program": "dft", "energy_above_hull_meV_per_atom": 70}, "notes_on_the_results": {"notes": ["By their coarse meshes of k-points, the list's energies can be several meV off.", "The magnetic order is undecided, since the lowest states are too close to rank with confidence. One of them has opposed spins and no net moment, and the values are for another. Spins are parallel out to 3.41 Å, and opposed in all of the V2–V3 pairs at 3.54 Å and in none of the V3–V3 pairs at 4.63 Å.", "No state is clearly lower than this one, of those found from 38 collinear starts. The list's distances and energies, per V, are from rougher runs with fewer k-points, on the structure relaxed from parallel spins. With the full k-points, and relaxed only where that promised a gain, this state lies 0.8 meV per V below parallel spins. Relaxing this order promised next to no gain, so its structure is the one to which the parallel start relaxed. In the rougher runs, an opposed order at −0.2 meV per V has a gap in r²SCAN+U that is 0.08 eV wider than parallel spins'. The list leaves out further states, from −0.2 up.", "The electrons with a U may settle in several states, and this is the lowest that a search found in this cell."]}}